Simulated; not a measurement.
{"formula": "K4FeSe4", "space_group": "P4_2/nmc", "property": "relaxed structure and formation energy", "method": {"name": "r²SCAN+rVV10", "program": "dft"}, "notes": ["A learned potential took the relaxation's first steps, and DFT finished it. No distortion of lower symmetry was looked for, except any that an order of spins or orbitals brings, so the crystal may be unstable against one.", "The hull is built from a list of measured and predicted phases of these elements, in the same method. Most of those were relaxed by a learned potential and then loosely by DFT, which in a few left the potential's cell as it was.", "In our tests the cohesive energies of 22 transition metals missed by 0.4 eV per atom on average, and a compound carries its elements' errors in proportion.", "The states at the Fermi level are averaged over about 0.1 eV.", "The formation energy is relative to bcc K, ferromagnetic bcc Fe and trigonal Se.", "Our list of phases has no other structure of this formula, so none was compared.", "r²SCAN+rVV10 can give a metal moments that are too large, or that the real one lacks, and can choose the wrong order."], "caution": "Some of these results are doubtful; see the notes after them.", "structure": {"origin_choice": 2, "cell": {"a": 9.174, "c": 6.725}, "sites": [["K", "8g", 0.25, 0.0221, 0.5849], ["Fe", "2a", 0.75, 0.25, 0.75], ["Se", "8g", 0.25, 0.5313, 0.0728]], "relaxed_in": "r²SCAN+rVV10", "before_relaxation": {"source": "a calculated one from the Alexandria database", "space_group": "P4_2/nmc", "origin_choice": 2, "cell": {"a": 9.324, "c": 6.877}, "sites": [["K", "8g", 0.25, 0.0215, 0.5824], ["Fe", "2a", 0.75, 0.25, 0.75], ["Se", "8g", 0.25, 0.5347, 0.0727]]}}, "values": {"formation_energy_eV_per_atom": -1.058, "energy_above_hull_meV_per_atom": 65, "cohesive_energy_eV_per_atom": 3.22, "band_gap_eV": 0.0, "states_at_fermi_level_per_eV_per_atom": 0.4, "unenhanced_sommerfeld_coefficient_mJ_per_K2_per_mol_of_atoms": 0.95, "density_g_per_cm3": 3.1, "volume_Å3_per_atom": 31.45, "magnetic_order": "ferromagnetic", "kind_of_order_is_decided_in_this_method": true, "net_moment_μB_per_formula_unit": 4.0, "dimensions_of_bonding": 3, "is_polar": false, "nearest_neighbours_Å": {"Fe–Se": 2.33, "K–Se": 3.32}, "neighbours": {"K": "6 Se (3 at 3.32, 2 at 3.37 and 1 at 3.48 Å) and 1 Fe at 3.36 Å [KSe₆ octahedron, angles 65 to 102°]", "Fe": "4 Se at 2.33 Å [FeSe₄ tetrahedron, angles 105 to 119°]", "Se": "1 Fe at 2.33 Å and 6 K (3 at 3.32, 2 at 3.37 and 1 at 3.48 Å)"}, "lowest_mixture_of_other_formulas": [{"formula": "K3FeSe3", "space_group": "P2_1/c", "share_of_atoms": 0.778, "formation_energy_eV_per_atom": -1.126, "structure_is_from": "the Materials Project"}, {"formula": "K2Se2", "space_group": "P-62m", "share_of_atoms": 0.222, "formation_energy_eV_per_atom": -1.11, "structure_is_from": "the Materials Project"}], "energy_above_that_mixture_meV_per_atom": 65}, "notes_on_the_results": {"notes": ["The relaxed crystal is itself among the listed phases, one from Alexandria.", "The Fe ions lie on a symmetry axis and, by a rough count from the net moment, may have their d level partly filled. Uniform strains that split it led to no clearly lower state, but no run started from a Jahn–Teller distortion that alternates from ion to ion. So r²SCAN+rVV10 could have missed a gap that needs such a distortion, or an order of the orbitals or charges."], "on_the_method": {"known_error": "On compounds with a large volume per atom in our tests, it missed measured formation enthalpies by 0.06 eV per atom and volumes by 1.7% on average. Its competing phases and elements may have used any of our builds. Put on one zero, their energies agreed within 0.13 meV per atom in nine of ten, but about one magnetic run in fifty ended in another state."}}, "run_times": {"relaxation_and_ground_state": ["The learned potential PET-OMat, first guess at the structure, which DFT may not use (18 atoms): 12 s on 4 vCPUs (AMD EPYC).", "r²SCAN+rVV10 single point, 5 runs (18 atoms): from 26 s (54 k-points, light settings) to 46 s (16 k-points, spin-polarised) on 4 vCPUs (Intel Xeon), summing to 3.0 min.", "r²SCAN+rVV10 single point, 12 runs (spin-polarised): from 5 s (18 atoms, 54 k-points, light settings) to 14 min (72 atoms, 64 k-points) on 16 vCPUs, summing to 21 min.", "r²SCAN+rVV10 relaxation, 3 runs (spin-polarised): from 31 s (18 atoms, 72 k-points, 5 steps) to 99 s (72 atoms, 24 k-points, 4 steps) on 16 vCPUs, summing to 3.1 min.", "r²SCAN+rVV10 single point with band energies, 2 runs (18 atoms, 256 k-points, spin-polarised): 29 s (bands at 66 k-points) and 33 s (bands at 9 k-points) on 16 vCPUs.", "Together these used 6.9 vCPU-hours."]}}